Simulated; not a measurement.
{"formula": "PdRuF6", "space_group": "R-3", "property": "band gap", "method": {"name": "HSE06, without phonons or spin–orbit coupling", "program": "dft", "known_error": "In our one test on a magnet of a 4d or 5d metal HSE06's gap was about 2 eV wider than the measured one, and in 44 magnetic insulators of 3d metals it missed by 0.7 eV on average."}, "notes": ["Whether the gap is direct is judged in the zone of the magnetic cell, which is twice as large as the crystal's primitive cell and folds its bands.", "The remaining notes are on the crystal's structure and ground state.", "r²SCAN can choose the wrong magnetic order, or give one to a crystal that really has none."], "caution": "The crystal's structure or ground state is in some doubt; see the notes after the results.", "structure": {"cell": {"a": 5.048, "c": 14.259}, "sites": [["Pd", "3a", 0, 0, 0], ["Ru", "3b", 0, 0, 0.5], ["F", "18f", -0.0066, 0.3052, 0.579]], "relaxed_in": "r²SCAN", "starting_structure": "a calculated one, made by putting other elements into a structure from the Materials Project or the Crystallography Open Database and relaxing it with the learned potential PET-OMat"}, "values": {"band_gap_eV": 2.31, "gap_type": "indirect", "least_direct_gap_eV": 2.36}, "ground_state": {"method": "r²SCAN", "program": "dft", "energy_above_hull_meV_per_atom": 0, "band_gap_eV": 0.5, "magnetic_order": "antiferromagnetic", "kind_of_order_is_decided_in_this_method": false}, "notes_on_the_results": {"notes": ["The remaining notes are on the crystal's structure and ground state.", "The magnetic order is undecided, since the states that were compared may fill their orbitals differently.", "In its magnetic order, a distortion strains the crystal by up to 0.4% and shifts atoms by up to 0.02 Å, which is averaged out in the structure that is given.", "The ground state leaves out spin–orbit coupling, which is strong on Ru, and can change or remove the moments, and with them the order and any gap."]}, "run_times": {"this_property": ["HSE06 single point with band energies (16 atoms, 32 k-points, bands at 1 k-point, spin-polarised): 33 s on 16 vCPUs (AMD EPYC)."]}}